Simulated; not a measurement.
{"formula": "Li4PmTm3Se8", "space_group": "R-3m", "property": "relaxed structure and formation energy", "method": {"name": "r²SCAN", "program": "our DFT code", "known_error": "On compounds of trivalent lanthanides with 4f in the core in our tests, it missed measured volumes by 1.5% and five formation enthalpies by 0.1 eV per atom on average. Its competing phases and elements may have used any of our builds. Put on one zero, their energies agreed within 0.13 meV per atom in nine of ten, but about one magnetic run in fifty ended in another state."}, "notes": ["A learned potential took the relaxation's first steps, and DFT finished it. No distortion of lower symmetry was looked for, except any that an order of spins or orbitals brings, so the crystal may be unstable against one.", "The hull is built from a list of measured and predicted phases of these elements, in the same method. Most of those were relaxed by a learned potential and then loosely by DFT, which in a few left the potential's cell as it was.", "The density takes Pm's mass number as 145.", "A label such as Li1 counts that element's sites, in the structure's order.", "The formation energy is relative to bcc Li, double hcp Pm, hcp Tm (taken without spin, though weak 5d moments would lower that metal by about 25 meV per atom in r²SCAN with 4f frozen) and trigonal Se.", "Our list of phases has no other structure of this formula, so none was compared.", "Pm and Tm are calculated as trivalent, with their 4f electrons held in the core, so those moments and levels are left out. Their PAW files are pslibrary's, regenerated with an added f projector that was set by agreement with VASP.", "Holding 4f in the core leaves false steps in formation energy from one lanthanide to the next. The energy above the hull mostly cancels these steps. A frozen 4f shell overstates the lanthanides' contraction. In our r²SCAN tests against measured cells, insulators' volumes were typically 2% too large with Pr or Nd and 1 to 2% too small with Dy to Tm, against 0.5% too large with Y, La or Lu. Tm's empty 4f level may really lie below the conduction band, and narrow the gap.", "Promethium has no stable isotope, so this crystal is radioactive.", "The gap in r²SCAN is typically 20 to 30% too narrow, by our tests."], "caution": "Some of these results are doubtful; see the notes after them.", "structure": {"cell": {"a": 8.09, "c": 19.449}, "sites": [["Li", "3a", 0, 0, 0], ["Li", "9e", 0.5, 0, 0], ["Pm", "3b", 0, 0, 0.5], ["Tm", "9d", 0.5, 0, 0.5], ["Se", "6c", 0, 0, 0.2491], ["Se", "18h", 0.1621, 0.8379, 0.0828]], "relaxed_in": "r²SCAN", "before_relaxation": {"source": "a calculated one from the Alexandria database", "space_group": "R-3m", "cell": {"a": 8.12, "c": 19.494}, "sites": [["Li", "3a", 0, 0, 0], ["Li", "9e", 0.5, 0, 0], ["Pm", "3b", 0, 0, 0.5], ["Tm", "9d", 0.5, 0, 0.5], ["Se", "6c", 0, 0, 0.2497], ["Se", "18h", 0.1624, 0.8376, 0.0822]]}}, "values": {"formation_energy_eV_per_atom": -1.948, "energy_above_hull_meV_per_atom": 5, "band_gap_eV": 1.97, "density_g_per_cm3": 5.93, "volume_Å3_per_atom": 22.97, "magnetic_order_without_4f_moments": "none", "dimensions_of_bonding": 3, "is_polar": false, "nearest_neighbours_Å": {"Li–Se": 2.78, "Tm–Se": 2.82, "Pm–Se": 2.9}, "neighbours": {"Li1": "6 Se at 2.78 Å [LiSe₆ octahedron]", "Li2": "6 Se (2 at 2.85 and 4 at 2.86 Å) [LiSe₆ octahedron, angles 87 to 93°]", "Pm": "6 Se at 2.90 Å [PmSe₆ octahedron]", "Tm": "6 Se (4 at 2.82 and 2 at 2.83 Å) [TmSe₆ octahedron]", "Se1": "3 Tm at 2.83 Å and 3 Li at 2.85 Å", "Se2": "3 Li (1 at 2.78 and 2 at 2.86 Å), 2 Tm at 2.82 Å and 1 Pm at 2.90 Å"}, "shortest_distances_of_other_pairs_Å": {"Li–Pm": 4.0, "Li–Tm": 4.0}, "lowest_mixture_of_other_formulas": [{"formula": "LiTmSe2", "space_group": "R-3m", "share_of_atoms": 0.75, "formation_energy_eV_per_atom": -1.961, "structure_is_by_analogy": true}, {"formula": "LiPmSe2", "space_group": "R-3m", "share_of_atoms": 0.25, "formation_energy_eV_per_atom": -1.931, "structure_is_by_analogy": true}], "energy_above_that_mixture_meV_per_atom": 5}, "notes_on_the_results": {"notes": ["Through its 6 Se, Li1 shares edges with 6 Li and 6 Tm, and corners with 6 Pm. Through its 6 Se, Li2 shares edges with 6 Li, 2 Pm and 4 Tm, and corners with 6 Tm. Through its 6 Se, Pm shares edges with 6 Li and 6 Tm, and corners with 6 Li. Through its 6 Se, Tm shares edges with 6 Li, 2 Pm and 4 Tm, and corners with 6 Li.", "No moments survive from a start with parallel spins.", "Whether the band gap is direct is left open, since the calculated cell is nearly 4 copies of a smaller one, whose bands it folds together."]}, "run_times": {"relaxation_and_ground_state": ["The learned potential PET-OMat, first guess at the structure, which DFT may not use (16 atoms): 8 s on 4 vCPUs (Intel Xeon).", "Our DFT code, r²SCAN single point, 2 runs (16 atoms): 7 s (3×3×3 k-mesh, spin-polarised) and 10 s (5×5×5 k-mesh) on 4 vCPUs (AMD EPYC).", "Our DFT code, r²SCAN relaxation (16 atoms, 3×3×3 k-mesh, 5 steps): 8 s on 4 vCPUs (AMD EPYC).", "Our DFT code, r²SCAN single point with band energies (16 atoms, 3×3×3 k-mesh, bands at 42 k-points): 9 s on 16 vCPUs (Intel Xeon).", "Our DFT code, r²SCAN single point with band energies, 3 runs (16 atoms, 3×3×3 k-mesh): from 5 s (bands at 3 k-points) to 7 s (bands at 15 k-points) on 4 vCPUs (AMD EPYC), summing to 19 s.", "Together these used 5.9 vCPU-minutes."]}}